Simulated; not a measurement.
{"formula": "SrSi(PO4)2", "space_group": "C2/m", "property": "band gap under pressure", "method": {"name": "r²SCAN, from cells of slightly less and more volume with the shape and atoms relaxed, at 0 K", "program": "dft", "known_error": "In our tests of r²SCAN on nine mostly stiff crystals without moments, the gap's dE/d ln V was on average 1.0 eV from the measured one and its dE/dP 7 meV per GPa, though a soft crystal's error per GPa can be many times that."}, "notes": ["The remaining notes are on the crystal's structure and ground state.", "The gap in r²SCAN is typically 20 to 30% too narrow, by our tests."], "values": {"gap_slope_with_pressure_meV_per_GPa": 66.1, "gap_slope_with_log_volume_eV": -5.48, "least_direct_gap_slope_with_log_volume_eV": -6.15, "hydrostatic_bulk_modulus_GPa": 83.0}, "structure": {"cell": {"a": 7.774, "b": 4.973, "c": 7.264, "beta": 94.26}, "sites": [["Sr", "2a", 0, 0, 0], ["Si", "2c", 0, 0, 0.5], ["P", "4i", 0.3654, 0, 0.7017], ["O", "4i", 0.2199, 0, 0.5502], ["O", "4i", 0.3135, 0, 0.8977], ["O", "8j", 0.0213, 0.2471, 0.3238]], "relaxed_in": "r²SCAN", "starting_structure": "a calculated one from the Open Quantum Materials Database"}, "ground_state": {"method": "r²SCAN", "program": "dft", "energy_above_hull_meV_per_atom": 0, "band_gap_eV": 6.33, "magnetic_order": "none"}, "notes_on_the_results": {"notes": ["With 2% less and more volume (steps of 0.02 in ln V), and the shape and atoms relaxed, the pressure changes by +1.73 and −1.59 GPa, which is a bulk modulus of 83.0 GPa. Each 1% of volume changes a by 0.43%, b by 0.08% and c by 0.46%, and the angles too.", "The r²SCAN gap changes by +106 meV when squeezed and by −113 meV when stretched, so dE/d ln V is −5.48 eV and dE/dP is 66.1 meV per GPa.", "The least direct gap changes by +119 meV when squeezed and by −127 meV when stretched, so its dE/d ln V is −6.15 eV and its dE/dP is 74.0 meV per GPa."]}, "run_times": {"this_property": ["r²SCAN relaxation in a fixed cell, 7 runs (12 atoms, 288 k-points): from 9 s (2 steps) to 16 s (6 steps) on 16 vCPUs (AMD EPYC), summing to 87 s.", "r²SCAN single point with band energies, 3 runs (12 atoms, bands at 42 k-points): from 10 s (75 k-points) to 10 s (64 k-points) on 4 vCPUs (AMD EPYC), summing to 30 s.", "Together these used 25 vCPU-minutes."]}}